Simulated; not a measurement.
{"formula": "Rb2MnSnO4", "space_group": "I-4", "property": "orbital make-up of the electronic states", "method": {"name": "r²SCAN+U (U = 1.7 eV on Mn), with Löwdin's projections of the states", "program": "our DFT code", "known_error": "In our tests on eleven compounds of Cr to Ni, VASP's U, which acts on other orbitals than our DFT code's, gave the d states 1 to 9 points more of the valence edge, in one made the lowest empty state another band's, and moved the d states' centre up by up to 0.4 eV and the anion's p down by up to 0.6 in the five where those were compared, while another choice of orbitals often changes a share by 10 to 60% of itself."}, "notes": ["Our DFT code projects the states on free atoms' orbitals, made orthogonal by Löwdin's method, and our own script averages over energy, so counts and shares are approximate.", "A shell's centre is the mean energy of the middle 80% of its filled states, over all its element's atoms, and its marks are the means around their 10% and 90% points. Its count includes its share of the bonds, so a formally empty shell has one too.", "What a shell has below the lowest energy that is counted, as in the 2s bands of N, O and F, is left out, so its count can be short.", "Energies are from the valence-band top, and states are counted down to −12 eV, or −17 for Rb 4p and Sn 5s. A shell may have gaps between its marks, so its centre is a mean and needn't be a level. Weight in a distant band can pull a mark far out, and the centre too.", "The U lowers the filled states of the shell that it acts on and raises the empty ones, so these figures depend on its size.", "The shares of the highest filled and the lowest empty state are means over any states that are degenerate with them. Those within 0.3 eV can differ, since a flatter band nearby can outweigh that state.", "These states are calculated without spin–orbit coupling, which would split Rb 4p and Sn 5p.", "The remaining notes are on the crystal's structure and ground state.", "In our tests on oxides of divalent Mn or Ni, the gap in r²SCAN with a U was mostly too narrow, by up to 1.8 eV.", "r²SCAN+U can choose the wrong magnetic order, or give one to a crystal that really has none."], "caution": "Some of these results are doubtful; see the notes after them.", "values": {"filled_shells": {"Rb 4p": {"electrons_per_atom": 5.9, "centre_eV": -10.79, "lower_mark_eV": -11.1, "upper_mark_eV": -10.5}, "Mn 3d": {"electrons_per_atom": 5.2, "centre_eV": -2.26, "lower_mark_eV": -4.4, "upper_mark_eV": -0.4}, "Sn 5s": {"electrons_per_atom": 0.7, "centre_eV": -6.85, "lower_mark_eV": -6.9, "upper_mark_eV": -5.2}, "Sn 5p": {"electrons_per_atom": 1.0, "centre_eV": -4.1, "lower_mark_eV": -5.3, "upper_mark_eV": -2.3}, "O 2p": {"electrons_per_atom": 5.2, "centre_eV": -2.9, "lower_mark_eV": -5.1, "upper_mark_eV": -1.4}}, "shares_within_0.3_eV_of_the_valence_band_top_percent": {"Mn 3d": 49, "O 2p": 44, "Sn 5p": 1, "Sn 5s": 1, "the rest": 5}, "shares_within_0.3_eV_of_the_conduction_band_bottom_percent": {"O 2p": 16, "Sn 5s": 10, "Mn 3d": 1, "the rest": 73}, "shares_of_the_highest_filled_state_percent": {"Mn 3d": 48, "O 2p": 46, "Sn 5p": 1, "the rest": 5}, "shares_of_the_lowest_empty_state_percent": {"O 2p": 13, "Sn 5s": 9, "the rest": 78}}, "structure": {"cell": {"a": 6.108, "c": 7.983}, "sites": [["Rb", "2a", 0, 0, 0], ["Rb", "2c", 0, 0.5, 0.25], ["Mn", "2b", 0, 0, 0.5], ["Sn", "2d", 0, 0.5, 0.75], ["O", "8g", 0.1352, 0.2627, 0.6202]], "relaxed_in": "r²SCAN+U (U = 1.7 eV on Mn)", "starting_structure": "a calculated one from the Alexandria database"}, "ground_state": {"method": "r²SCAN+U", "program": "our DFT code", "energy_above_hull_meV_per_atom": 30, "magnetic_order": "antiferromagnetic", "kind_of_order_is_decided_in_this_method": false}, "notes_on_the_results": {"notes": ["The highest energy at which Rb 4p holds most of the states is −10.45 eV, and the next band begins 3.40 eV above that.", "The rest of the states lies in shells that aren't named, such as most elements' outer s, or in no orbital, as between the atoms. At the conduction-band bottom it is so large that the named shells are a poor description. Most metals' empty p shells aren't projected on, so their neighbours' counts and shares take in part of that weight.", "The remaining notes are on the crystal's structure and ground state.", "The magnetic order is undecided, since the lowest states are too close to rank with confidence.", "The gap depends on the order: in r²SCAN+U and on the same k-points, another state, with a net moment of 5.0 μB per formula unit, has a gap that is 0.31 eV narrower."]}, "run_times": {"this_property": ["Our DFT code, r²SCAN+U single point with density of states (16 atoms, 75 k-points, 700-point k-mesh for the density of states, spin-polarised): 78 s on 16 vCPUs (AMD EPYC)."]}}